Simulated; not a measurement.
{"formula": "V2C", "space_group": "Pbcn", "property": "relaxed structure and ground state", "method": {"name": "MS2", "program": "VASP 6.6.1", "in_general": "The crystal is relaxed with density functional theory in VASP, a plane-wave PAW code, using MS2, a meta-GGA functional, with spin. DFT starts from a learned potential's guess (PET-MAD or PET-OMat) where that lies near the starting structure, and from the starting structure too where the guess goes far. A few collinear magnetic orders are tried wherever a moment survives, and the relaxation keeps the starting symmetry unless such an order lowers it. All this is at 0 K, for perfectly ordered crystals, without zero-point energy, spin–orbit coupling, a Hubbard U or long-range dispersion forces. VASP gives the energies, forces and stresses, and our own optimiser moves the atoms and the cell, with the stress corrected for the finite cutoff. In our tests, runs on one structure settled in states up to 0.17 eV per atom apart, and volumes were up to 8% too small."}, "structure": {"cell": {"a": 4.502, "b": 5.735, "c": 4.988}, "sites": [["V", "8d", 0.2424, 0.117, 0.0756], ["C", "4c", 0, 0.3744, 0.25]], "relaxed_in": "MS2", "starting_structure": "a measured one from the Crystallography Open Database", "before_relaxation": {"space_group": "Pbcn", "cell": {"a": 4.567, "b": 5.744, "c": 5.026}, "sites": [["V", "8d", 0.247, 0.132, 0.079], ["C", "4c", 0, 0.38, 0.25]]}}, "values": {"volume_Å3_per_atom": 10.73, "density_g_per_cm3": 5.87, "formation_energy_eV_per_atom": -0.503, "band_gap_eV": 0.0, "magnetic_order": "none"}, "measured": ["Measured at an unlisted temperature: a = 4.567 Å, b = 5.744 Å and c = 5.026 Å (Dopovidi Akademii Nauk Ukrains'koi RSR, Seriya A: Fiziko-Matematichni Ta Tekhnichni Nauki 41, 387, 1979; COD 1533881). The relaxed volume is 2.3% smaller. In the measured cell, the relaxed fractional coordinates put every atom within 0.09 Å of its measured place."], "notes_on_the_results": {"notes": ["Relaxed V₂C: space group Pbcn, 12 atoms in the primitive cell, 10.73 Å³ per atom, 5.87 g/cm³", "Neighbours: V has 3 C (1 at 2.00, 1 at 2.01 and 1 at 2.03 Å) and 12 V at 2.67 to 2.92 Å. C has 6 V (2 at 2.00, 2 at 2.01 and 2 at 2.03 Å) [CV₆ octahedron, angles 87 to 93°].", "Formation energy: −0.503 eV per atom, from bcc V (space group Im-3m) and graphite (space group P6_3/mmc).", "Magnetism: no moments. No lower state came from starting with parallel or opposed spins.", "Band gap (MS2): none, so it is a metal. The density of states at the Fermi level, averaged over about 0.1 eV, is 0.47 per eV per atom."]}, "run_times": {"this_calculation": ["VASP, MS2 single point, 8 runs (12 atoms, light settings): from 5.3 min (36 k-points, spin-polarised) to 30 min (200 k-points, spin-polarised) on 4 vCPUs, summing to 2.3 h.", "VASP, MS2 single point, 3 runs (12 atoms): from 6.0 min (200 k-points, spin-polarised, light settings) to 8.6 min (360 k-points) on 16 vCPUs, summing to 22 min.", "The learned potential PET-OMat, finite-difference Hessian to precondition DFT's relaxation (12 atoms): 11 s on 4 vCPUs (AMD EPYC).", "VASP, MS2 relaxation (12 atoms, 160 k-points, 4 steps): 14 min on 16 vCPUs (AMD EPYC).", "VASP, MS2 single point with band energies (12 atoms, 350 k-points, bands at 180 k-points): 18 min on 16 vCPUs (AMD EPYC).", "Together these used 23 vCPU-hours."]}}